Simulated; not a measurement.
{"formula": "Cs2TlIn3F12", "space_group": "R-3m", "property": "band gap", "method": {"name": "HSE06, without phonons or spin–orbit coupling, but for the values that name the coupling", "program": "dft"}, "notes": ["HSE06's band edges were sought on its k-mesh, at points where the ground state's bands lie at or near their edges, and where its own levels pointed to a narrower gap. So a place that symmetry doesn't fix is usually taken from those bands, and is only rough.", "The change that spin–orbit coupling makes to the gap is from HSE06 made self-consistent with it.", "In our tests on five halides of Tl or Pb, HSE06's gap with the coupling was 0.4 to 1.0 eV narrower than the measured one.", "Coordinates of k are in the reciprocal axes of the conventional cell."], "values": {"band_gap_eV": 5.24, "gap_type": "indirect", "valence_top_at": "near k = (0.31, 0.38, 0.5)", "conduction_bottom_at": "zone-boundary point k = (0, 0, 1.5)", "least_direct_gap_eV": 5.31, "least_direct_gap_at": "zone-boundary point k = (0, 0, 1.5)", "band_gap_with_spin_orbit_eV": 5.21, "least_direct_gap_with_spin_orbit_eV": 5.27}, "structure": {"cell": {"a": 7.994, "c": 18.964}, "sites": [["Cs", "6c", 0, 0, 0.3829], ["Tl", "3a", 0, 0, 0], ["In", "9d", 0.5, 0, 0.5], ["F", "18h", 0.1287, 0.8713, 0.1527], ["F", "18h", 0.1476, 0.8524, 0.7279]], "relaxed_in": "r²SCAN", "starting_structure": "a calculated one from the Alexandria database"}, "ground_state": {"method": "r²SCAN", "program": "dft", "energy_above_hull_meV_per_atom": 15, "band_gap_eV": 4.41, "band_gap_with_spin_orbit_eV": 4.37, "magnetic_order": "none"}, "notes_on_the_results": {"on_the_method": {"known_error": "In our tests on ten ionic halides to which it gave 4 to 6 eV, HSE06 was 1.1 to 2.6 eV narrower than the measured band gap."}}, "run_times": {"this_property": ["HSE06 single point with band energies, 2 runs (18 atoms, 16 k-points): 23 s (bands at 3 k-points) and 30 s (bands at 2 k-points) on 16 vCPUs (Intel Xeon).", "HSE06+SOC single point with band energies (18 atoms, 16 k-points, bands at 2 k-points): 2.3 min on 32 vCPUs (Intel Xeon).", "Together these used 87 vCPU-minutes."]}}